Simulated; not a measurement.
{"formula": "ScZrCr4", "space_group": "I-4m2", "property": "magnetic moments under pressure", "method": {"name": "r²SCAN, from cells of slightly less and more volume with the shape and atoms relaxed, at 0 K", "program": "dft", "known_error": "In our tests of r²SCAN on three strongly magnetic metals, the net moment's fall with pressure was within 12% of the measured one in two of them, but three times too small in YFe₂, and in 29 crystals whose d ln m/d ln V was 1 or more, another meta-GGA found no magnetic order in half, and typically differed by a factor of two in the rest."}, "notes": ["r²SCAN can give V, Cr or Mn moments that are too large, or that the real metal lacks, and may then make it far too soft. In one test, on ten metals in which a third or more of the atoms were of those elements and had at least 1 μB, three bulk moduli were 24 to 43% below the measured ones, and the rest within 18%.", "The remaining notes are on the crystal's structure and ground state.", "r²SCAN puts the magnetic metals Cr, Fe and Co too low in energy beside many of their compounds, so one that has been made can seem unstable, most of all where that element is among its competing phases.", "r²SCAN can give a metal moments that are too large, or that the real one lacks, and can choose the wrong order.", "r²SCAN's large moments on Cr made several metals' volumes over 5% too large in our tests."], "values": {"log_moment_slope_with_log_volume": 1.4, "hydrostatic_bulk_modulus_GPa": 70.4}, "structure": {"cell": {"a": 5.457, "c": 6.925}, "sites": [["Sc", "2a", 0, 0, 0], ["Zr", "2c", 0, 0.5, 0.25], ["Cr", "8i", 0.2497, 0, 0.3756]], "relaxed_in": "r²SCAN", "starting_structure": "a calculated one from the Alexandria database"}, "ground_state": {"method": "r²SCAN", "program": "dft", "energy_above_hull_meV_per_atom": 157, "magnetic_order": "antiferromagnetic"}, "notes_on_the_results": {"notes": ["With 2% less and more volume (steps of 0.02 in ln V), and the shape and atoms relaxed, in the same magnetic order, the pressure changes by +1.45 and −1.37 GPa, which is a bulk modulus of 70.4 GPa. Each 1% of volume changes a by 0.29% and c by 0.41%.", "The integral of the spin density's size, which is 2.32 μB per atom, changes by −2.90% when squeezed and by +2.70% when stretched, so d ln m/d ln V is 1.40.", "The remaining notes are on the crystal's structure and ground state.", "The crystal's relaxation began in space group F-43m with 6 atoms in the primitive cell, and didn't keep that symmetry."]}, "run_times": {"this_property": ["r²SCAN relaxation in a fixed cell, 5 runs (6 atoms, 10×10×10 k-mesh, spin-polarised): from 22 s (2 steps) to 65 s (1 step) on 16 vCPUs, summing to 3.6 min."]}}